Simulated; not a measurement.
{"formula": "CaY2AlN", "space_group": "P4/mmm", "property": "orbital make-up of the electronic states", "method": {"name": "r²SCAN, with Löwdin's projections of the states", "program": "our DFT code", "known_error": "In our tests on 61 crystals, our DFT code and VASP agreed within 0.05 eV on a centre and 1 point on a share nine times in ten, but another choice of orbitals often changes a share by 10 to 60% of itself, and typically moves a centre by 0.1 eV, or by 0.3 for an early metal's d and 0.7 for a metal's p."}, "notes": ["Our DFT code projects the states on free atoms' orbitals, made orthogonal by Löwdin's method, and our own script averages over energy, so counts and shares are approximate.", "A shell's centre is the mean energy of the middle 80% of its filled states, over all its element's atoms, and its marks are the means around their 10% and 90% points. Its count includes its share of the bonds, so a formally empty shell has one too.", "What a shell has below the lowest energy that is counted, as in the 2s bands of N, O and F, is left out, so its count can be short.", "Energies are from the Fermi level, and states are counted down to −12 eV. A shell may have gaps between its marks, so its centre is a mean and needn't be a level. Weight in a distant band can pull a mark far out, and the centre too.", "Densities of states are of both spins, and are converged to about 5%, except beside narrow peaks and in dips. Those at the Fermi level are averaged over about 0.1 eV, so beside a steep edge they take in its tail.", "The rest of the states lies in shells that aren't named, such as most elements' outer s, or in no orbital, as between the atoms. Most metals' empty p shells aren't projected on, so their neighbours' counts and shares take in part of that weight.", "The empty d shell of Ca is projected on for the shares, and not for the counts.", "The d shells of Ca and Y are wide enough to take in part of the neighbours' states, so their weight in the filled states and at the Fermi level can be too high."], "caution": "The crystal's structure or ground state is in some doubt; see the notes after the results.", "values": {"filled_shells": {"Y 4d": {"electrons_per_atom": 1.8, "centre_eV": -1.94, "lower_mark_eV": -4.3, "upper_mark_eV": -0.4}, "Al 3p": {"electrons_per_atom": 2.9, "centre_eV": -1.03, "lower_mark_eV": -2.3, "upper_mark_eV": -0.4}, "N 2p": {"electrons_per_atom": 4.4, "centre_eV": -3.14, "lower_mark_eV": -4.1, "upper_mark_eV": -2.1}}, "states_at_the_fermi_level_per_eV_per_atom": 0.11, "mean_states_per_eV_per_atom_in_ranges_from_the_fermi_level": {"−1.5 to 0 eV": 0.61, "−0.3 to 0 eV": 0.25, "0 to 0.3 eV": 0.13, "0 to 1.5 eV": 0.37}, "shares_at_the_fermi_level_percent": {"Y 4d": 61, "Al 3p": 20, "Ca 3d": 15, "N 2p": 1, "the rest": 3}, "states_at_the_fermi_level_per_eV_per_atom_of_its_element": {"Ca 3d": 0.081, "Y 4d": 0.16, "Al 3p": 0.11, "N 2p": 0.003}}, "structure": {"cell": {"a": 4.799, "c": 4.794}, "sites": [["Ca", "1a", 0, 0, 0], ["Y", "2e", 0, 0.5, 0.5], ["Al", "1c", 0.5, 0.5, 0], ["N", "1b", 0, 0, 0.5]], "relaxed_in": "r²SCAN", "starting_structure": "a calculated one from the Alexandria database"}, "ground_state": {"method": "r²SCAN", "program": "our DFT code", "energy_above_hull_meV_per_atom": 35, "magnetic_order": "none"}, "notes_on_the_results": {"notes": ["Within 1.5 eV of the Fermi level the density of states, per eV and atom and averaged over about 0.1 eV, is highest (1.16) at −0.55 eV. It stays above half of that from −1.08 to −0.38 eV. Within 1.5 eV of the Fermi level it is lowest (0.074) at +0.05 eV.", "The remaining notes are on the crystal's structure and ground state.", "The ground state's bands, in r²SCAN, touch or overlap only slightly, and that functional can close a real gap."]}, "run_times": {"this_property": ["Our DFT code, r²SCAN single point with density of states, 2 runs (5 atoms, 8×8×8 k-mesh, 14×14×14 k-mesh for the density of states): 22 to 23 s each on 4 vCPUs (AMD EPYC).", "Of these, the runs added for the analysis of the shells (methods run: r²SCAN) used 92 vCPU-seconds.", "Of these, the runs added for the analysis of the Fermi level (methods run: r²SCAN) used 88 vCPU-seconds.", "A calculation may also rest on runs that weren't added for it."]}}